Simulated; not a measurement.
{"formula": "GaSb3(PO4)6", "space_group": "R3", "property": "lattice thermal conductivity", "of": {"temperature_K": 600}, "method": {"name": "the phonons' Boltzmann equation with three-phonon, four-phonon and isotope scattering, and wave-like tunnelling between branches, on forces from r²SCAN", "program": "The DFT code, phono3py 4.13 and FourPhonon 1.3, with our own scripts for the force constants", "known_error": "In our test of r²SCAN near 300 K on 7 crystals with such strongly damped phonons, it was typically a factor of 1.4 from the measured value, and mostly too low."}, "notes": ["The crystal is taken as perfectly ordered, and any mixing of its elements on one kind of site, as in a solid solution, would usually lower the conductivity, and greatly if their masses differ widely.", "The conductivity is a mean over directions, for the perfect lattice as it is at 0 K, whether or not that survives to this temperature.", "The force constants were fitted to the forces in 92 randomly displaced supercells, with Born charges found by perturbation theory with r²SCAN.", "The strongest bonds set the cubic forces' share, which says little of a loosely held atom.", "The carriers' medians are weighted by the heat that each mode carries, and that of the free path needn't be the product of the other two. These medians follow whichever modes still carry the heat, so more scattering can raise them.", "Branches are counted from the lowest at each wavevector.", "The phonons' mesh has 225 wavevectors, and a listed mode's share of the heat is that of all its equivalent wavevectors together. The modes nearest Γ also stand for the longer waves that the mesh misses, so their shares, and those of the lowest frequencies, depend on the mesh. The four-phonon rates are sampled at random, so the lifetime and share of a mode that is scattered mostly that way can be far off.", "Tunnelling between branches is in the conductivity, and is left out of the shares of the heat and of the medians.", "An element's sites are numbered in the order in which the structure lists them.", "Wavevectors q are in the reciprocal axes of the conventional cell.", "The values leave out spin–orbit coupling.", "The remaining notes are on the crystal's structure and ground state.", "The gap in r²SCAN is typically 20 to 30% too narrow, by our tests."], "caution": "Some of these results are doubtful; see the notes after them.", "values": {"conductivity_W_per_m_K": 1.4, "conductivity_by_axis_W_per_m_K": {"a": 1.4, "b": 1.4, "c": 1.3}, "isotopically_pure_conductivity_W_per_m_K": 1.4, "conductivity_in_100_nm_grains_W_per_m_K": 1.3, "conductivity_by_axis_within_one_100_nm_grain_W_per_m_K": {"a": 1.3, "b": 1.3, "c": 1.3}, "frequency_below_which_heat_is_carried_in_100_nm_grains_cm-1": {"50%": 59, "90%": 256}, "percent_of_heat_by_the_lowest_three_branches_in_100_nm_grains": 59, "lattice_thermal_diffusivity_mm2_per_s": 0.51, "isochoric_heat_capacity_MJ_per_m3_K": 2.73, "heat_carriers": {"median_free_path_nm": 6.1, "median_speed_km_per_s": 3.2, "median_lifetime_ps": 2.0, "percent_of_heat_capacity_that_carries_half_the_heat": 0.39}, "frequency_below_which_heat_is_carried_cm-1": {"50%": 54, "90%": 232}, "percent_of_heat_by_frequency_cm-1": {"0 to 50": 42, "50 to 100": 27, "100 to 150": 12, "150 to 200": 7, "200 to 250": 3, "250 to 300": 2, "300 to 350": 2, "over 350": 5}, "percent_of_heat_by_branch": {"1": 17, "2": 32, "3": 14, "4": 3, "5": 1, "6": 2, "7 to 102": 31}, "modes_that_carry_the_most_heat": [{"branch": 2, "at": "q = (1/5, 0, 0)", "equivalent_wavevectors": 6, "frequency_cm-1": 37, "speed_km_per_s": 3.9, "lifetime_ps": 9.6, "percent_of_heat": 12.8}, {"branch": 3, "at": "q = (1/5, 0, 0)", "equivalent_wavevectors": 6, "frequency_cm-1": 54, "speed_km_per_s": 5.5, "lifetime_ps": 2.5, "percent_of_heat": 6.5}, {"branch": 2, "at": "q = (0, 1/5, 1/3)", "equivalent_wavevectors": 6, "frequency_cm-1": 38, "speed_km_per_s": 3.3, "lifetime_ps": 7.2, "percent_of_heat": 5.6}, {"branch": 2, "at": "q = (1/5, 0, 1/3)", "equivalent_wavevectors": 6, "frequency_cm-1": 43, "speed_km_per_s": 3.9, "lifetime_ps": 3.5, "percent_of_heat": 3.8}, {"branch": 1, "at": "q = (1/5, 0, 0)", "equivalent_wavevectors": 6, "frequency_cm-1": 35, "speed_km_per_s": 3.6, "lifetime_ps": 3.3, "percent_of_heat": 3.6}, {"branch": 1, "at": "q = (1/5, 0, 1/3)", "equivalent_wavevectors": 6, "frequency_cm-1": 36, "speed_km_per_s": 3.5, "lifetime_ps": 4.1, "percent_of_heat": 3.5}, {"branch": 3, "at": "q = (0, 0, 1/3)", "equivalent_wavevectors": 2, "frequency_cm-1": 27, "speed_km_per_s": 5.2, "lifetime_ps": 6.5, "percent_of_heat": 2.4}, {"branch": 3, "at": "q = (1/5, 0, 1/3)", "equivalent_wavevectors": 6, "frequency_cm-1": 59, "speed_km_per_s": 4.3, "lifetime_ps": 1.6, "percent_of_heat": 2.1}], "heat_capacity_weighted_anharmonic_linewidth_percent_of_frequency": 5.5, "that_linewidth_without_four_phonon_scattering_percent": 3.3, "cubic_forces_at_classical_thermal_displacements_percent_of_harmonic": 18, "four_phonon_percent_of_heat_carrying_phonons_scattering": 41, "tunnelling_percent_of_conductivity": 55}, "structure": {"cell": {"a": 8.265, "c": 22.303}, "sites": [["Ga", "3a", 0, 0, 0.0005], ["Sb", "3a", 0, 0, 0.21], ["Sb", "3a", 0, 0, 0.5082], ["Sb", "3a", 0, 0, 0.7161], ["P", "9b", 0.0043, 0.7096, 0.6086], ["P", "9b", 0.0499, 0.3808, 0.7745], ["O", "9b", 0.007, 0.1975, 0.0504], ["O", "9b", 0.0347, 0.8322, 0.9491], ["O", "9b", 0.0833, 0.8608, 0.5587], ["O", "9b", 0.0885, 0.8651, 0.2596], ["O", "9b", 0.1468, 0.6846, 0.334], ["O", "9b", 0.1658, 0.467, 0.4371], ["O", "9b", 0.1926, 0.4424, 0.8269], ["O", "9b", 0.1952, 0.4452, 0.1244]], "relaxed_in": "r²SCAN", "starting_structure": "a guess, made by putting other elements into another crystal's structure, and relaxing or resizing it with learned potentials"}, "ground_state": {"method": "r²SCAN", "program": "dft", "energy_above_hull_meV_per_atom": 0, "magnetic_order": "none"}, "notes_on_the_results": {"notes": ["The conductivity would be 41% higher without four-phonon scattering, and unchanged in the relaxation-time approximation.", "Our own correction for the longest sound waves, which phono3py's mesh samples poorly, gives 8% of the conductivity.", "The grains' walls are taken to scatter every phonon. The conductivity in grains includes 0.77 W/(m K) of tunnelling, which was calculated again with the walls' scattering added to the modes' widths. The values by axis within one grain include tunnelling.", "Tunnelling isn't calculated again for the mean values without four-phonon scattering and with one isotope of each element, but is held at 0.77 W/(m K).", "By the fitted force constants, the lowest optical mode at Γ is 81 cm⁻¹, with 85% of its kinetic energy on O (19% on O3 and 16% on O7); and the lowest mode of the waves that double the cell, at q = (1/2, 0, 1/2), is 56 cm⁻¹, with 59% of its kinetic energy on O (13% on O5 and 11% on O1), 26% on Sb (12% on Sb2 and 11% on Sb1) and 12% on P. A mode can be low because its atoms are heavy, so these shares needn't show which atom is held most loosely.", "At 600 K its phonons are strongly damped. Heat then also shifts their frequencies, which is left out, and can change the value by a third or more.", "A separate calculation of its harmonic spectrum, by frozen waves, found no imaginary mode at its own wavevectors."]}, "run_times": {"this_property": ["Drawing of randomly displaced supercells: 4 s on 4 vCPUs (AMD EPYC).", "r²SCAN single point, 96 runs: from 5 s (102 atoms, 2 k-points) to 1.7 min (170 atoms, 6 k-points) on 16 vCPUs, summing to 41 min.", "r²SCAN DFPT permittivity and Born charges with their ground state (34 atoms, 25 k-points, further k-points of its own for the field's response): 36 s on 16 vCPUs (Intel Xeon).", "phono3py and FourPhonon, phonon Boltzmann transport with three-phonon scattering and randomly sampled four-phonon processes, after a fit of force constants to given forces (34 atoms, 225 three-phonon q-points): 19 min on 16 vCPUs (AMD EPYC).", "Together these used 16 vCPU-hours."]}}